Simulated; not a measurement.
{"formula": "Cs2SnGeBr6", "space_group": "Fm-3m", "property": "relaxed structure and formation energy", "method": {"name": "r²SCAN+rVV10", "program": "dft"}, "notes": ["A learned potential took the relaxation's first steps, and DFT finished it. No distortion of lower symmetry was looked for, except any that an order of spins or orbitals brings, so the crystal may be unstable against one.", "The values with spin–orbit coupling rest on a further run, with no atom moved. All the others leave it out.", "The hull is built from a list of measured and predicted phases of these elements, in the same method. Most of those were relaxed by a learned potential and then loosely by DFT, which in a few left the potential's cell as it was.", "Our list of phases has no other structure of this formula, so none was compared.", "With spin–orbit coupling a gap in r²SCAN+rVV10 is usually too narrow, so it needn't be nearer the real one than the gap without."], "caution": "Some of these results are doubtful; see the notes after them.", "structure": {"cell": {"a": 11.257}, "sites": [["Cs", "8c", 0.25, 0.25, 0.25], ["Sn", "4a", 0, 0, 0], ["Ge", "4b", 0.5, 0.5, 0.5], ["Br", "24e", 0.256, 0, 0]], "relaxed_in": "r²SCAN+rVV10", "before_relaxation": {"source": "a calculated one from the Alexandria database", "space_group": "Fm-3m", "cell": {"a": 11.484}, "sites": [["Cs", "8c", 0.25, 0.25, 0.25], ["Sn", "4a", 0, 0, 0], ["Ge", "4b", 0.5, 0.5, 0.5], ["Br", "24e", 0.2562, 0, 0]]}}, "values": {"formation_energy_eV_per_atom": -1.293, "energy_above_hull_meV_per_atom": 20, "cohesive_energy_eV_per_atom": 3.09, "band_gap_eV": 0.49, "gap_is_direct": true, "least_direct_gap_eV": 0.49, "density_g_per_cm3": 4.36, "volume_Å3_per_atom": 35.66, "magnetic_order": "none", "formation_energy_with_spin_orbit_eV_per_atom": -1.288, "band_gap_with_spin_orbit_eV": 0.23, "least_direct_gap_with_spin_orbit_eV": 0.23, "dimensions_of_bonding": 3, "is_polar": false, "nearest_neighbours_Å": {"Ge–Br": 2.75, "Sn–Br": 2.88, "Cs–Br": 3.98}, "neighbours": {"Cs": "12 Br at 3.98 Å [CsBr₁₂ cuboctahedron]", "Sn": "6 Br at 2.88 Å [SnBr₆ octahedron]", "Ge": "6 Br at 2.75 Å [GeBr₆ octahedron]", "Br": "1 Ge at 2.75 Å, 1 Sn at 2.88 Å (Ge–Br–Sn 180°) and 4 Cs at 3.98 Å"}, "lowest_mixture_of_other_formulas": [{"formula": "Cs2SnBr6", "space_group": "Fm-3m", "share_of_atoms": 0.9, "formation_energy_eV_per_atom": -1.459, "structure_is_from": "the Materials Project"}, {"formula": "Ge", "share_of_atoms": 0.1}], "energy_above_that_mixture_meV_per_atom": 20}, "measured": ["Measured on Cs2SnGeBr6 (alloy, Pm-3m): band gap 1.9 eV (diffuse reflectance)."], "notes_on_the_results": {"notes": ["With a gap as narrow as this crystal's, r²SCAN+rVV10 can put the wrong valley lowest, as it does in Ge.", "Through its 6 Br, Sn shares corners with 6 Ge. Through its 6 Br, Ge shares corners with 6 Sn. That count leaves out Cs.", "The formation energy is relative to bcc Cs, grey Sn, diamond Ge and solid Br₂.", "No moments survive from a start with parallel spins.", "The band gap is direct, at Γ.", "In r²SCAN+rVV10, a gap as narrow as this crystal's is often half the real one, or less."], "on_the_method": {"known_error": "On compounds with a large volume per atom in our tests, it missed measured formation enthalpies by 0.06 eV per atom and volumes by 1.7% on average. Its competing phases and elements may have used any of our builds. Put on one zero, their energies agreed within 0.13 meV per atom in nine of ten, but about one magnetic run in fifty ended in another state."}}, "run_times": {"relaxation_and_ground_state": ["The learned potential PET-MAD, first guess at the structure, which DFT may not use (10 atoms): 16 s on 4 vCPUs (AMD EPYC).", "r²SCAN+rVV10 single point, 2 runs (10 atoms): 5 s (4×4×4 k-mesh) and 7 s (3×3×3 k-mesh, spin-polarised) on 4 vCPUs (AMD EPYC).", "r²SCAN+rVV10 relaxation (10 atoms, 4×4×4 k-mesh, 5 steps): 12 s on 4 vCPUs (AMD EPYC).", "r²SCAN+rVV10 relaxation (10 atoms, 5×5×5 k-mesh, 2 steps): 5 s on 16 vCPUs (Intel Xeon).", "r²SCAN+rVV10 single point with band energies, 2 runs (10 atoms, 4×4×4 k-mesh): 5 s (bands at 2 k-points) and 8 s (bands at 32 k-points) on 4 vCPUs (AMD EPYC).", "r²SCAN+rVV10+SOC single point with band energies, 2 runs (10 atoms, 4×4×4 k-mesh): 7 s (bands at 5 k-points) and 9 s (with a search for the band edges over many further k-points) on 16 vCPUs (Intel Xeon).", "Together these used 9.1 vCPU-minutes."]}}